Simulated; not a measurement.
{"formula": "Sr2NH", "space_group": "R-3m", "property": "spin–orbit splittings at the band edges", "method": {"name": "r²SCAN with spin–orbit coupling", "program": "dft", "known_error": "In our tests on 11 semiconductors with no atom heavier than tellurium, r²SCAN's split-off energies were typically 5% under the measured ones (in Carrier and Wei, arXiv:cond-mat/0403409), while its gaps are usually too narrow, and its spin splittings have had only one test against measurement (Sakano et al., arXiv:1205.3005)."}, "notes": ["The bands, and so the gap, were made self-consistent with spin–orbit coupling, with no atom moved.", "The crystal has an inversion, which with time reversal keeps every level twofold, so no band's spins are split.", "Coordinates of k are in the reciprocal axes of the conventional cell.", "The remaining notes are on the crystal's structure and ground state.", "The gap in r²SCAN is typically 20 to 30% too narrow, by our tests."], "structure": {"cell": {"a": 3.806, "c": 18.932}, "sites": [["Sr", "6c", 0, 0, 0.2615], ["N", "3a", 0, 0, 0], ["H", "3b", 0, 0, 0.5]], "relaxed_in": "r²SCAN", "starting_structure": "a calculated one from the Materials Project"}, "values": {"r²SCAN_gap_without_the_coupling_eV": 2.11, "r²SCAN_gap_with_the_coupling_eV": 2.11, "valence_top_at": "near k = (0.22, 0.22, 1.5)", "conduction_bottom_at": "near k = (0.5, 0, 0.5)", "valence_spin_splitting_meV": 0, "valence_spin_splitting_coefficient_α_eV_Å": 0, "conduction_spin_splitting_meV": 0, "conduction_spin_splitting_coefficient_α_eV_Å": 0}, "ground_state": {"method": "r²SCAN", "program": "dft", "energy_above_hull_meV_per_atom": 0, "magnetic_order": "none"}, "notes_on_the_results": {"notes": ["Without the coupling, neither edge is a threefold level that lies clear of the other bands, so no split-off energy is given."]}, "run_times": {"this_property": ["r²SCAN+SOC single point with band energies (4 atoms, 108 k-points, with a search for the band edges over many further k-points): 10 s on 4 vCPUs (AMD EPYC)."]}}